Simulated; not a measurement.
{"formula": "CrVS4", "space_group": "C2", "property": "band gap", "method": {"name": "HSE06, without phonons or spin–orbit coupling", "program": "dft", "known_error": "In our tests on 44 magnetic insulators of 3d metals, HSE06 missed the measured gap, mostly an edge of absorption, by 0.7 eV on average, and was usually too wide."}, "notes": ["The least direct gap is taken within one spin.", "HSE06's band edges were sought on its k-mesh, at points where the ground state's bands lie at or near their edges, and where its own levels pointed to a narrower gap. So a place that symmetry doesn't fix is usually taken from those bands, and is only rough.", "HSE06 can open a false gap in a magnetic chalcogenide, pnictide or intermetallic compound of V, Cr, Fe, Co or Ni that is really a metal, or make a real gap far too wide: in one of our tests three times the measured one.", "Coordinates of k are in the reciprocal axes of the conventional cell.", "The remaining notes are on the crystal's structure and ground state.", "r²SCAN+rVV10 can choose the wrong magnetic order, or give one to a crystal that really has none."], "caution": "The crystal's structure or ground state is in some doubt; see the notes after the results.", "values": {"band_gap_eV": 0.67, "gap_type": "indirect", "valence_top_at": "Γ", "conduction_bottom_at": "near k = (0.86, 0, 0.23)", "least_direct_gap_eV": 0.96, "least_direct_gap_at": "near k = (0.13, 0.06, 0.22)"}, "structure": {"cell": {"a": 11.877, "b": 3.343, "c": 5.675, "beta": 99.74}, "sites": [["Cr", "2a", 0, 0, 0], ["V", "2b", 0, 0.3909, 0.5], ["S", "4c", 0.1152, 0.4951, 0.8668], ["S", "4c", 0.1217, 0.9711, 0.3765]], "relaxed_in": "r²SCAN+rVV10", "starting_structure": "a calculated one from the Alexandria database"}, "ground_state": {"method": "r²SCAN+rVV10", "program": "dft", "energy_above_hull_meV_per_atom": 70, "band_gap_eV": 0.27, "magnetic_order": "ferromagnetic", "kind_of_order_is_decided_in_this_method": false}, "notes_on_the_results": {"notes": ["Both edges belong to the majority spin.", "The remaining notes are on the crystal's structure and ground state.", "The crystal's relaxation began in space group C2/m with 6 atoms in the primitive cell, and didn't keep that symmetry.", "The magnetic order is undecided, since an order that lay near or below parallel spins in rougher runs has no final run on this structure.", "Calculated moments can open a gap as narrow as this crystal's in one that is really a metal, as r²SCAN's do in TaSe₂, though a real gap may also be wider."]}, "run_times": {"this_property": ["HSE06 single point with band energies, 4 runs (6 atoms, 72 k-points, spin-polarised): from 31 s (bands at 10 k-points) to 37 s (bands at 15 k-points) on 16 vCPUs (AMD EPYC), summing to 2.2 min.", "PBEsol+U single point, 8 runs (6 atoms, 30 k-points, spin-polarised): 6 to 7 s each on 4 vCPUs (AMD EPYC), summing to 54 s.", "PBEsol+U search for the lowest filling of the orbitals (6 atoms, 30 k-points, spin-polarised, light settings): 21 s on 4 vCPUs (AMD EPYC).", "Together these used 40 vCPU-minutes."]}}